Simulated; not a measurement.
{"formula": "Ag6InAl2", "space_group": "C2/c", "property": "orbital make-up of the electronic states", "method": {"name": "r²SCAN, with Löwdin's projections of the states", "program": "our DFT code", "known_error": "In our tests on 61 crystals, our DFT code and VASP agreed within 0.05 eV on a centre and 1 point on a share nine times in ten, but another choice of orbitals often changes a share by 10 to 60% of itself, and typically moves a centre by 0.1 eV, or by 0.3 for an early metal's d and 0.7 for a metal's p."}, "notes": ["Our DFT code projects the states on free atoms' orbitals, made orthogonal by Löwdin's method, and our own script averages over energy, so counts and shares are approximate.", "A shell's centre is the mean energy of the middle 80% of its filled states, over all its element's atoms, and its marks are the means around their 10% and 90% points. Its count includes its share of the bonds, so a formally empty shell has one too.", "Energies are from the Fermi level, and states are counted down to −12 eV, or −17 for In 5s, In 5p and Al 3p. A shell may have gaps between its marks, so its centre is a mean and needn't be a level. Weight in a distant band can pull a mark far out, and the centre too.", "Densities of states are of both spins, and are converged to about 5%, except beside narrow peaks and in dips. Those at the Fermi level are averaged over about 0.1 eV, so beside a steep edge they take in its tail.", "The rest of the states lies in shells that aren't named, such as most elements' outer s, or in no orbital, as between the atoms. Most metals' empty p shells aren't projected on, so their neighbours' counts and shares take in part of that weight.", "These states are calculated without spin–orbit coupling, which would split In 5p."], "values": {"filled_shells": {"Ag 4d": {"electrons_per_atom": 9.8, "centre_eV": -5.57, "lower_mark_eV": -6.7, "upper_mark_eV": -4.3}, "In 5s": {"electrons_per_atom": 1.3, "centre_eV": -5.98, "lower_mark_eV": -8.8, "upper_mark_eV": -1.2}, "In 5p": {"electrons_per_atom": 2.5, "centre_eV": -3.65, "lower_mark_eV": -7.3, "upper_mark_eV": -0.7}, "Al 3p": {"electrons_per_atom": 2.5, "centre_eV": -3.8, "lower_mark_eV": -7.3, "upper_mark_eV": -0.7}}, "states_at_the_fermi_level_per_eV_per_atom": 0.27, "mean_states_per_eV_per_atom_in_ranges_from_the_fermi_level": {"−1.5 to 0 eV": 0.26, "−0.3 to 0 eV": 0.25, "0 to 0.3 eV": 0.29, "0 to 1.5 eV": 0.31}, "shares_at_the_fermi_level_percent": {"Al 3p": 31, "In 5p": 15, "Ag 4d": 12, "In 5s": 6, "the rest": 37}, "states_at_the_fermi_level_per_eV_per_atom_of_its_element": {"Ag 4d": 0.048, "In 5s": 0.14, "In 5p": 0.37, "Al 3p": 0.38}}, "structure": {"cell": {"a": 13.251, "b": 9.757, "c": 4.901, "beta": 97.7}, "sites": [["Ag", "8f", 0.0561, 0.1199, 0.0249], ["Ag", "8f", 0.1204, 0.3633, 0.309], ["Ag", "8f", 0.2295, 0.3769, 0.8516], ["In", "4e", 0, 0.6205, 0.25], ["Al", "8f", 0.165, 0.1227, 0.5907]], "relaxed_in": "r²SCAN", "starting_structure": "a calculated one from the Alexandria database"}, "ground_state": {"method": "r²SCAN", "program": "our DFT code", "energy_above_hull_meV_per_atom": 73, "magnetic_order": "none"}, "notes_on_the_results": {"notes": ["Within 1.5 eV of the Fermi level the density of states, per eV and atom and averaged over about 0.1 eV, is highest (0.35) at +0.80 eV. Within 1.5 eV of the Fermi level it is lowest (0.24) at −0.30 eV."]}, "run_times": {"this_property": ["Our DFT code, r²SCAN single point with density of states (18 atoms, 200 k-points, 1,134-point k-mesh for the density of states): 84 s on 16 vCPUs (AMD EPYC)."]}}